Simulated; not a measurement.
{"formula": "Ba2IrO4", "space_group": "P4/mmm", "property": "Mössbauer parameters", "of": {"nucleus": "193Ir"}, "method": {"name": "r²SCAN", "program": "dft", "known_error": "These runs use the DFT code's usual PAW data, as the ground state did."}, "notes": ["The hyperfine field rests on the calculated magnetic order, leaves out its orbital and dipolar parts, which can be as large, and isn't given as a value. It has hardly been tested at this nucleus, and may be several times off.", "Spin–orbit coupling is left out, which can move the gradients at and beside Ir. In our tests it moved some heavy elements' by next to nothing, and Bi's in Bi₂Se₃ by over half.", "The gradients are those of the magnetic state, whose order, uneven filling of the orbitals or slight distortion can give a site a gradient or an asymmetry that the structure's symmetry forbids.", "The gradient at Ir depends on how its open d shell is filled, which spin–orbit coupling, left out here, can change. In our tests on four salts of Fe with nearly degenerate d orbitals, the splittings were mostly 1.6 to 3 times too large.", "The remaining notes are on the crystal's structure and ground state.", "With spin–orbit coupling a gap in r²SCAN is usually too narrow, so it needn't be nearer the real one than the gap without.", "The magnetic orders were compared without spin–orbit coupling, which is strong on Ir, and can change which is lowest.", "r²SCAN can choose the wrong magnetic order, or give one to a crystal that really has none."], "caution": "The crystal's structure or ground state is in some doubt; see the notes after the results.", "structure": {"cell": {"a": 6.075, "c": 3.635}, "sites": [["Ba", "2e", 0, 0.5, 0.5], ["Ir", "1a", 0, 0, 0], ["O", "4j", 0.2221, 0.2221, 0]], "relaxed_in": "r²SCAN", "starting_structure": "a calculated one from the Alexandria database"}, "values": {"sites": {"Ir": {"isomer_shift_mm_per_s": 1.81, "quadrupole_splitting_mm_per_s": 7.79, "Vzz_1e21_V_per_m2": 50.5, "asymmetry": 0, "Vzz_axis": "along c", "contact_hyperfine_field_T": null}}}, "ground_state": {"method": "r²SCAN", "program": "dft", "energy_above_hull_meV_per_atom": 20, "magnetic_order": "antiferromagnetic"}, "notes_on_the_results": {"notes": ["The parameters are for atoms at rest. Velocities are for the γ ray of 73 keV. The splitting has the sign of eQVzz, for the ground level's tabulated quadrupole moment Q of +751 mb (Stone, IAEA, INDC(NDS)-0833, 2021).", "At Ir the calculation gives a contact hyperfine field of size 78.9 T.", "By Löwdin's projections in the DFT code, Ir's d orbitals hold 6.95 electrons, and dxy + dx²−y² − (dxz + dyz)/2 − dz² is −0.73, with z along the axis of Vzz. These counts move charge from anions to cations, so they compare only between sites with like neighbours, and to about 0.03 electron. A positive imbalance makes Vzz more positive, but uneven p orbitals, which aren't counted, often outweigh it.", "The isomer shift is against Ir metal, from the density at the nucleus by a straight line that is fitted to the measured shifts of 7 sites. So few sites make the known error itself unsure, and five of them are complex ions, which we calculated in salts of our own choice.", "The remaining notes are on the crystal's structure and ground state.", "Another structure of this formula, one built by analogy with a form of Sr₂IrO₄, in space group I4_1/acd, lies 8 meV per atom below the crystal.", "Another structure of this formula, one from the Materials Project in space group I4/mmm, lies 6 meV per atom below the crystal.", "Without a U, the gap in r²SCAN of a compound with moments on an open d shell can be several times too narrow."]}, "run_times": {"this_property": ["r²SCAN single point with electric field gradients (14 atoms, 150 k-points, spin-polarised): 23 s on 4 vCPUs (Intel Xeon).", "r²SCAN single point (14 atoms, 150 k-points, spin-polarised): 23 s on 4 vCPUs (AMD EPYC).", "Together these used 3.1 vCPU-minutes."]}}